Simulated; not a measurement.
{"formula": "YCu3Rh4O12", "space_group": "Im-3", "property": "band gap", "method": {"name": "HSE06, without phonons or spin–orbit coupling, but for the values that name the coupling", "program": "dft", "known_error": "In our tests on 13 compounds of Ru, Rh or Os without moments, to which it gave under 2.3 eV, HSE06's gap was always wider than the measured one, by 0.35 eV on average."}, "notes": ["The change that spin–orbit coupling makes to the gap is from HSE06 made self-consistent with it.", "The remaining notes are on the crystal's structure and ground state.", "r²SCAN binds monovalent Cu in oxides too weakly against divalent Cu and the metal, by about 0.1 eV for each Cu atom in our test against measurement. So it makes Cu₂O unstable against CuO and Cu, though the real one is stable."], "values": {"band_gap_eV": 1.22, "gap_type": "direct", "valence_top_at": "H", "conduction_bottom_at": "H", "least_direct_gap_eV": 1.22, "band_gap_with_spin_orbit_eV": 1.14, "least_direct_gap_with_spin_orbit_eV": 1.14}, "structure": {"cell": {"a": 7.404}, "sites": [["Y", "2a", 0, 0, 0], ["Cu", "6b", 0, 0.5, 0.5], ["Rh", "8c", 0.25, 0.25, 0.25], ["O", "24g", 0, 0.1631, 0.3049]], "relaxed_in": "r²SCAN", "starting_structure": "a calculated one from the Alexandria database"}, "ground_state": {"method": "r²SCAN", "program": "dft", "energy_above_hull_meV_per_atom": 26, "band_gap_eV": 0.06, "magnetic_order": "none"}, "run_times": {"this_property": ["HSE06 single point with band energies (20 atoms, 5×5×5 k-mesh, bands at 3 k-points): 27 s on 16 vCPUs (AMD EPYC).", "r²SCAN+SOC single point with band energies (20 atoms, 5×5×5 k-mesh, with a search for the band edges over many further k-points): 7 s on 16 vCPUs (AMD EPYC).", "HSE06+SOC single point with band energies (20 atoms, 5×5×5 k-mesh, bands at 1 k-point): 2.6 min on 32 vCPUs (AMD EPYC).", "Together these used 94 vCPU-minutes."]}}